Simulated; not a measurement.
{"material": "amorphous Si₈₀Ca₂₀ oxide", "nominal_atomic_percent": {"Ca": 7.14, "O": 64.29, "Si": 28.57}, "how_its_cells_were_made": "The learned potential PET-MAD-S 1.6 cooled 6 melts of about 98 atoms (starting temperature 3800 to 4400 K) at 83 to 96 K/ps, with its pressure corrected to DFT's, to 45% of their starting temperature, and then to 300 K in a few ps. VASP, in r²SCAN+rVV10 without spin, then relaxed each glass's atoms and volume at 0 K. Springs kept the hot anions from pairing. So fast a quench leaves more disorder than a real glass has, and the composition may really crystallise or unmix.", "cell": "Number 2 of 6. One cell's values scatter about the glass's.", "atoms_in_the_cell": {"Ca": 7, "O": 63, "Si": 28}, "structure": {"method": "A learned potential's quench, last relaxed in r²SCAN+rVV10 by our DFT code.", "cubic_cell_side_angstrom": 11.304, "positions_angstrom": {"Ca": [[9.79, 1.79, 1.62], [6.78, 3.96, 2.1], [0.11, 4.69, 2.47], [8.3, 9.67, 10.54], [10.97, 0.44, 4.75], [8.71, 6.65, 1.89], [2.12, 6.84, 6.01]], "O": [[7.01, 5.64, 0.7], [2.74, 5.4, 2.43], [6.9, 0.6, 10.44], [9.96, 0.11, 6.6], [8.66, 0.31, 8.84], [0.76, 3.46, 9.68], [2.3, 4.83, 11.28], [9.98, 4.44, 5.05], [4.96, 1.33, 0.7], [1.02, 3.33, 5.33], [6.42, 10.47, 6.15], [4.98, 9.85, 8.43], [9.1, 7.65, 10.87], [6.14, 7.65, 10.41], [0.5, 7.74, 10.77], [5.27, 8.52, 4.95], [1.24, 10.27, 6.82], [3.24, 7.49, 3.95], [5.26, 4.77, 4.99], [6.6, 8.05, 1.57], [7.34, 2.87, 9.0], [10.69, 8.74, 1.76], [4.46, 6.45, 0.73], [3.62, 2.84, 5.59], [5.37, 3.59, 7.35], [6.04, 5.33, 9.14], [7.09, 9.75, 3.59], [11.13, 1.16, 8.88], [0.24, 5.56, 6.79], [0.61, 7.82, 7.7], [0.45, 3.06, 1.01], [10.81, 9.96, 8.74], [0.89, 6.41, 3.9], [10.7, 3.23, 7.39], [7.44, 5.72, 6.19], [3.24, 8.89, 6.67], [1.86, 2.32, 7.58], [10.62, 6.03, 9.31], [3.94, 0.1, 6.66], [9.16, 4.15, 2.57], [1.92, 7.78, 1.72], [7.84, 8.3, 5.63], [3.3, 5.22, 6.71], [2.69, 2.29, 11.09], [4.45, 3.84, 1.09], [6.14, 0.87, 7.98], [9.62, 10.94, 0.46], [10.56, 5.86, 0.79], [4.95, 3.07, 9.94], [6.58, 10.6, 1.19], [6.89, 7.56, 7.95], [7.52, 3.61, 4.56], [4.29, 7.37, 8.61], [0.96, 10.1, 0.6], [2.32, 9.29, 9.02], [2.95, 10.03, 4.5], [9.67, 2.03, 3.96], [7.13, 5.94, 3.5], [10.98, 0.06, 2.62], [1.92, 0.81, 5.4], [7.45, 1.89, 1.42], [4.62, 9.42, 2.61], [9.42, 7.1, 7.25]], "Si": [[2.64, 10.62, 6.0], [1.47, 3.39, 11.13], [4.24, 2.59, 0.01], [5.36, 10.96, 7.28], [7.9, 7.14, 6.76], [2.12, 6.81, 2.99], [3.7, 8.84, 8.23], [6.51, 0.85, 0.69], [2.17, 2.31, 5.98], [10.45, 6.78, 10.77], [5.93, 3.74, 8.83], [3.5, 5.18, 1.01], [5.81, 6.93, 8.98], [9.07, 3.49, 4.05], [0.48, 2.54, 8.41], [7.32, 1.23, 9.01], [11.13, 4.12, 6.12], [10.15, 0.08, 8.14], [0.92, 9.37, 8.16], [6.2, 9.46, 2.26], [6.04, 6.87, 0.53], [10.81, 10.4, 1.39], [6.83, 5.11, 4.81], [4.35, 4.17, 6.2], [6.69, 9.28, 5.1], [10.82, 6.61, 7.84], [0.78, 8.51, 0.85], [4.0, 8.91, 4.03]]}}, "density": {"method": "The volume that VASP's r²SCAN+rVV10 gave after the learned potential's quench.", "known_error": "It was 4% from the measured density (root mean square) in 45 oxide glasses and dense films.", "g_per_cm3": 2.39}, "thermal_conductivity": {"method": "Calculated by the harmonic theory of Allen and Feldman, in r²SCAN+rVV10 without spin, by our plane-wave PAW DFT code. That relaxed the cell's atoms again at its volume, to 0.003 eV/Å, and found its force constants by perturbation theory, at 500 eV and Γ. They were interpolated to 4×4×4 wavevectors, with the long-ranged forces of the Born charges. A mode's diffusivity sums its couplings to the others by the heat flux, and we gave that sum's delta function a Gaussian's standard deviation of 1.5 meV, which is four spacings of the lower half of the modes. The modes have Bose–Einstein statistics, and the structure is frozen at every temperature. Anharmonicity, the long free paths of sound waves, any electrons' heat and a film's interfaces are left out.", "known_error": "It usually reads low, and it failed its check on films. For about 55 bulk oxide glasses at room temperature, it gave a median 0.8 of the measured value, and 0.65 to 1.1 for eight in ten. About a quarter of those were measured as diffusivities, which we multiplied by our own heat capacities. For 19 oxide and nitride films the median was 0.8 too, but that range was 0.5 to 1.6, and it predicted the changes between one laboratory's films no better than assuming none. In–Zn and In–Ga–Zn oxides read 0.45 to 0.75, and no oxide of Hf or Zr could be checked. Other temperatures are nearly unchecked, and the cold values can be much lower still, as Si₃N₄'s was at 100 K.", "at_300_k_w_per_m_k": 0.781, "along_x_y_and_z_at_300_k_w_per_m_k": [0.812, 0.797, 0.735], "by_temperature_w_per_m_k": {"100 K": 0.4, "150 K": 0.548, "200 K": 0.65, "250 K": 0.725, "300 K": 0.781, "400 K": 0.86, "500 K": 0.91, "600 K": 0.943}}, "dielectric_response": {"method": "Perturbation theory in r²SCAN+rVV10 by our DFT code, on a shifted 2×2×2 mesh, with the ions' part from the harmonic modes at Γ. One soft mode can dominate that part in a cell.", "known_error": "These weren't themselves checked against measurements. In 356 oxide cells both constants were a median 2% above those of a method in VASP, whose static constant erred by about 25% against measured oxides. That one was 1.6 to 1.8 times too high for five of nine films with much La or Zr, and only 0.4 to 0.6 of the four highest measured constants, those of Nb₂O₅, SrTa₂O₆, LaLuO₃ and a bismuth borate.", "electronic_dielectric_constant": 2.29, "static_dielectric_constant": 5.33, "mean_born_charges_e": {"Ca": 2.29, "O": -1.65, "Si": 3.13}}, "run_times": ["r²SCAN+rVV10 relaxation, perturbation theory with a field and Allen–Feldman sums in our DFT code (98 atoms): 406 s on 16 vCPUs (AMD EPYC)."]}